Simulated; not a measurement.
{"formula": "KTi2Br6", "space_group": "C2/m", "property": "magnetic ground state among collinear orders", "method": {"name": "r²SCAN+U+rVV10 (U = 1.4 eV on Ti)", "program": "dft", "known_error": "On oxides and halides with a U in our tests, it told rightly whether a magnet has a net moment or is an antiferromagnet in 158 of 184, missed measured ordered moments by 0.3 μB on average, and gave an order to 10 of 11 that really have none. Its competing phases and elements may have used any of our builds. Put on one zero, their energies agreed within 0.13 meV per atom in nine of ten, but about one magnetic run in fifty ended in another state."}, "notes": ["The moments are spins alone, and a site's is that within a sphere whose radius is about 0.4 of its atom's shortest bond.", "In our tests on five chlorides and bromides, the gap in r²SCAN with a U was up to 1.5 eV too narrow.", "With a U, an order of the d orbitals can distort a crystal far more than it really does."], "caution": "Some of these results are doubtful; see the notes after them.", "values": {"magnetic_order": "ferromagnetic", "kind_of_order_is_decided_in_this_method": false, "net_moment_μB_per_formula_unit": 3.0, "magnetisation_T": 0.12, "site_moments_μB": {"Ti": 1.26}, "list_of_orders": [{"order": "parallel spins", "energy_meV_per_magnetic_atom": 0}, {"order": "spins opposed in none of the Ti–Ti pairs at 3.65 Å, none at 3.99 Å and all at 7.30 Å", "energy_meV_per_magnetic_atom": 0.0}, {"order": "spins opposed in none of the Ti–Ti pairs at 3.65 Å, half at 3.99 Å and none at 7.30 Å", "energy_meV_per_magnetic_atom": 1.7}, {"order": "spins opposed in none of the Ti–Ti pairs at 3.65 Å, half at 3.99 Å and all at 7.30 Å", "energy_meV_per_magnetic_atom": 1.7}, {"order": "spins opposed in all of the Ti–Ti pairs at 3.65 Å, half at 3.99 Å and all at 7.30 Å", "energy_meV_per_magnetic_atom": 95}]}, "structure": {"cell": {"a": 6.793, "b": 11.47, "c": 7.301, "beta": 90.41}, "sites": [["K", "2a", 0, 0, 0], ["Ti", "4h", 0, 0.341, 0.5], ["Br", "4i", 0.3705, 0, 0.7253], ["Br", "8j", 0.173, 0.1761, 0.2997]], "relaxed_in": "r²SCAN+U+rVV10 (U = 1.4 eV on Ti)", "starting_structure": "a calculated one from the Alexandria database"}, "ground_state": {"method": "r²SCAN+U+rVV10", "program": "dft", "energy_above_hull_meV_per_atom": 20}, "notes_on_the_results": {"notes": ["By their coarse meshes of k-points, the list's energies can be several meV off.", "The crystal's relaxation began in space group P-31m with 9 atoms in the primitive cell, and didn't keep that symmetry.", "The magnetic order is undecided, since the lowest states are too close to rank with confidence. One of them has opposed spins and no net moment, and the values are for another.", "This is the lowest state found from 14 collinear starts. The list's distances and energies, per Ti, are from rougher runs with fewer k-points, on the structure relaxed from parallel spins. With the full k-points, and relaxed only where that promised a gain, the best other state lies within 0.1 meV per Ti of it. In the rougher runs, an opposed order at +4.0 meV per Ti has a gap in r²SCAN+U+rVV10 that is 0.13 eV wider than parallel spins'. The list leaves out further states, from +3.9 up.", "The electrons with a U may settle in several states, and this is the lowest that a search found in this cell. The orbitals with a U have less symmetry than the starting structure, and the atoms were free to follow. A run that starts from free atoms' orbitals, with high parallel spins, ends instead in a metal. That lies 26 meV per atom above the lowest state that a search of the orbitals finds, with both on a starting guess that a learned potential had relaxed and DFT hadn't."]}}